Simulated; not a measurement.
{"fragment": "Al(CH3)I", "formula": "AlCH3I", "face": "η₂-CuAl(001)", "about": "Part of a network of reactions for the thermal atomic layer deposition of CuAl on itself. The slab was cut from the crystal at rev-vdW-DF2's lattice (a = 12.064, b = 4.085, c = 6.914 Å), and is 11.3 Å thick, with its lowest 70% of atoms held and Al and Cu outermost. That cell is monoclinic, with β = 124.9°. In rev-vdW-DF2 it had the lowest surface energy of 43 endings of 6 low-index faces that aren't polar, each in its smallest cell, at chemical potentials midway between those of the film's equilibria with its two neighbouring solids. In rev-vdW-DF2's tests of this slab with Cl, CO and an adatom, a finer k-mesh than the energies' moved an energy of adsorption by up to 0.02 eV (1.6%), a wider cell (where the site was the same) by 0.01 eV (1.1%), and more held layers by 0.05 eV (3.6%), where the percentages are of those energies' mean size. The film is taken to be this form of the crystal, though it may grow in another, or be amorphous.", "method": "Plane-wave PAW DFT. rev-vdW-DF2 made the structures and vibrations, from starts that learned potentials proposed, and r²SCAN+rVV10, optB88-vdW and RPBE are single points on those structures. optB88-vdW is close kin to rev-vdW-DF2, so their agreement shows little, and RPBE has no dispersion, so it binds large fragments too weakly. A star marks what is adsorbed. Each fragment is alone in its cell on a clean face, where a film that grows is crowded and rough. Energies are electronic, with no zero-point energy unless they say so. The slab is Al60Cu55, with its lowest 80 atoms held, in a cell of 1.23 nm² by 30 Å, with a dipole correction. Its k-mesh is 2×2 shifted for structures and 3×3 shifted for energies, which are extrapolated from a Gaussian smearing of 0.2 eV. Each energy had a search for lower electronic states. rev-vdW-DF2's also tested for a magnet, and the other methods have spin only where it found one. Free molecules and solids were relaxed in rev-vdW-DF2 too, in cells and meshes of their own, and each method has one cutoff for them and the slab. Atoms count as bonded within 1.22 times the sum of their covalent radii plus 0.1 Å, and hollows of different stacking aren't told apart. Wavenumbers are with the slab held still, so by the reduced mass the stretch of a bond to one of its atoms is too low, by up to about half where that atom is much the lighter.", "search": "The learned potential PET-MAD relaxed 112 starts, which were made by docking it at random sites. It then tried 64 changes to the lowest. Another learned potential relaxed 144 more starts. DFT relaxed 5 of the proposed structures.", "known_errors": ["Against 9 binding energies of H, O and small molecules on Ru, Rh and Ir, derived from measurements, the mean absolute error was 0.33 eV (29% of the mean size) in rev-vdW-DF2, 0.49 (43%) in r²SCAN+rVV10, 0.33 (29%) in optB88-vdW and 0.29 (25%) in RPBE. In rev-vdW-DF2, all of them were too strong. RPBE's error is mostly that of NH₃ and two alkanes, which it binds too weakly or not at all. In rev-vdW-DF2, 7 differences between them of over 0.2 eV (0.61 on average) were 25% off, and 100% had the right sign. So rev-vdW-DF2 missed our pass mark (0.2 eV and 25%, with differences under 50% off and 85% right in sign). Trends between faces are barely tested. No measured case had a halogen, a precursor or a large ligand, or was on Mo or a compound.", "In all 26 whole reactions that were checked against tabulated enthalpies (of metal halides, carbonyls and RuO₄), all four methods put the way from the gaseous precursor to the film too far uphill, by a mean 1.6 to 1.9 eV a molecule (47% to 57% of the mean size). Their spread doesn't show this error, and how it's shared among the steps is unknown.", "A random 75 early fragments were searched again, about three times as hard and from another seed. In rev-vdW-DF2 that found a state over 0.1 eV lower (3% of a mean formation energy) in 6 of them, by at most 0.8 eV. The larger ones among them had had about 50 to 65 starts on PET-MAD, where later ones have 112."], "first_starts_that_became_something_else_on_PET-MAD": {"Al(CH3)* + I*": 4, "AlI* + CH3*": 4}, "formation_energy_eV": {"reaction": "Al(solid) + CH4(g) + HI(g) → Al(CH3)I* + H2(g)", "rev-vdW-DF2": -1.55, "r²SCAN+rVV10": -1.5, "optB88-vdW": -1.78, "RPBE": -0.9, "range": "0.88 eV, 61% of their mean size (0.28 eV without RPBE)", "signs": "agree"}, "in_rev-vdW-DF2": {"bonded": "Al to 2 Al and 1 Cu; I to 1 Al", "bonds_to_the_slab_Å": {"Al1–Cu(s)": [2.48], "Al1–Al(s)": [2.76, 2.76], "I6–Al(s)": [2.74]}, "own_bonds_Å": {"Al1–C2": 1.97, "C2–H3": 1.1, "C2–H4": 1.1, "C2–H5": 1.1, "Al1–I6": 2.71}, "bader_charge_e": -0.01, "bader_charges_e": {"Al1": 1.43, "C2": -0.7, "H3": 0.0, "H4": 0.0, "H5": -0.0, "I6": -0.74}, "work_function_eV": {"clean": 4.09, "with_it": 4.29}, "d_band_centre_of_the_bonded_atoms_when_clean_eV": -3.45, "largest_move_of_a_slab_atom_Å": 0.26, "poses_and_their_eV_above_it_on_the_structures_mesh": [["Al to 2 Al and 1 Cu; I to 1 Al", 0.0], ["Al to 3 Al and 2 Cu; I to 1 Al", 0.06], ["Al to 1 Al and 1 Cu; I to 1 Al", 0.23]], "structure_Å": "Al1 0.00 0.00 2.03; C2 -0.48 -0.82 3.76; H3 0.42 -1.05 4.35; H4 -1.11 -0.14 4.35; H5 -1.03 -1.75 3.59; I6 1.34 2.26 2.71; Cu(s) -0.66 -1.12 -0.09; Al(s) -1.69 1.18 0.19; Al(s) 1.85 -0.91 0.19; Al(s) 1.66 2.80 0.05"}, "run_times": ["a search for a fragment's poses with the learned potential PET-MAD (121 atoms): 700 s on 16 vCPUs (AMD EPYC).", "relaxations with a learned potential, and not DFT (121 atoms): 11 s on one shared H100.", "rev-vdW-DF2 relaxation of a slab, 6 runs (115 to 121 atoms): 109 to 280 s each on 16 vCPUs (AMD EPYC, Intel Xeon).", "rev-vdW-DF2 single point on a slab, with a search for lower electronic states, 4 runs (115 to 121 atoms): 36 to 521 s each on 16 vCPUs (AMD EPYC, Intel Xeon).", "r²SCAN+rVV10 single point on a slab, with a search for lower electronic states, 2 runs (115 to 121 atoms): 228 to 288 s each on 16 vCPUs (AMD EPYC).", "optB88-vdW single point on a slab, with a search for lower electronic states, 2 runs (115 to 121 atoms): 69 to 135 s each on 16 vCPUs (AMD EPYC, Intel Xeon).", "RPBE single point on a slab, with a search for lower electronic states, 2 runs (115 to 121 atoms): 52 to 85 s each on 16 vCPUs (AMD EPYC).", "rev-vdW-DF2 force constants of an adsorbate by finite differences in the DFT code (121 atoms): 933 s on 16 vCPUs (AMD EPYC)."]}